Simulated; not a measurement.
{"formula": "HfVSi", "space_group": "I4/mmm", "property": "Bader charges", "method": {"name": "r²SCAN, with Bader's analysis of the density", "program": "our DFT code", "known_error": "In our tests on over 100 crystals, our DFT code's and VASP's mean charges of an element differed by 0.01 e in the median, and by about 0.3 e at most, in perchlorates, where our DFT code's match a calculation with all the electrons."}, "notes": ["A Bader charge is not an oxidation state: in a salt it's usually smaller, and in an alloy it also counts how the atoms share the space.", "Our own script averages the atoms' charges, and gives any maximum of the density on a bond between two like atoms of a non-metal or metalloid to those atoms.", "Electrons between the atoms, as in an electride, count as an atom's unless the density has a maximum there.", "The values leave out spin–orbit coupling."], "caution": "The crystal's structure or ground state is in some doubt; see the notes after the results.", "values": {"mean_charges_e": {"Hf": 1.36, "V": 0.51, "Si": -1.86}, "mean_basin_volumes_Å3": {"Hf": 14.8, "V": 12.2, "Si": 20.8}}, "structure": {"cell": {"a": 3.665, "c": 14.221}, "sites": [["Hf", "4e", 0, 0, 0.1774], ["V", "4c", 0, 0.5, 0], ["Si", "4e", 0, 0, 0.3729]], "relaxed_in": "r²SCAN", "starting_structure": "a guess, made by putting other elements into a known structure and scaling its cell"}, "ground_state": {"method": "r²SCAN", "program": "our DFT code", "energy_above_hull_meV_per_atom": 18, "magnetic_order": "antiferromagnetic", "kind_of_order_is_decided_in_this_method": false}, "notes_on_the_results": {"notes": ["The remaining notes are on the crystal's structure and ground state.", "The crystal lies 18 meV per atom above another structure of this formula, one from the Materials Project in space group P4/nmm.", "The magnetic order is undecided, since the lowest states are too close to rank with confidence. Only some starts reach its moments, and DFT often gives such a metal moments that the real one lacks, so this one's may not be real."]}, "run_times": {"this_property": ["Our DFT code, r²SCAN single point with Bader charges (12 atoms, 512 k-points, spin-polarised): 47 s on 16 vCPUs (Intel Xeon)."]}}